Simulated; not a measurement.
{"formula": "SnNb3S6", "space_group": "P6_3/mcm", "property": "Seebeck coefficient against doping and temperature", "of": {"carriers": "holes"}, "method": {"name": "Boltzmann equation at a constant relaxation time, on r²SCAN's bands with spin–orbit coupling", "program": "The DFT code and BoltzTraP2 26.3.1", "known_error": "In our tests on six undoped semimetals at 300 K, it had the wrong sign in four, and missed the measured coefficients by 9 to 177 μV/K. In later tests with the DFT code on ScAs and WSi₂, whose bands overlap by over 1 eV, it had the right signs, and missed their small coefficients by up to 7 μV/K. Our only test on a doped crystal whose bands overlap by over 0.1 eV in r²SCAN was Cu₃SbSe₄, which is really a semiconductor, and there it missed measured coefficients by up to 340 μV/K. Our checks add no k-points between the lines that a note describes, so a value can occasionally be off by several times what they show, above all where many bands cross near an edge, as in a supercell."}, "notes": ["Each mass is that of one parabolic band with as many holes and the same conductivity or Seebeck coefficient. Those are of the holes alone, and count the undoped crystal's own among them.", "While one sign of carrier conducts, the coefficient depends on how the relaxation time changes with energy, and not on its length. The second set of values has scattering in proportion to the density of states, which in doped crystals missed measurements by more, nearly always falling short, and sometimes had the wrong sign. Among undoped semimetals it had the measured sign in CoSi, NbP, NbAs, TaAs and ScAs, but on r²SCAN's bands not in Fe₂VAl.", "Doping only moves the Fermi level in the static crystal's bands, which is crude at 10²¹ per cm³. Phonon drag and polarons are left out, and whether the crystal can be so doped or so heated isn't calculated."], "caution": "Some of these results are doubtful; see the notes after them.", "structure": {"cell": {"a": 5.827, "c": 14.479}, "sites": [["Sn", "2b", 0, 0, 0], ["Nb", "2a", 0, 0, 0.25], ["Nb", "4c", "1/3", "2/3", 0.25], ["S", "12k", 0.3347, 0, 0.1428]], "relaxed_in": "r²SCAN", "starting_structure": "a calculated one from the Materials Project"}, "values": {"net_doping_per_cm3": [1e+18, 1e+19, 1e+20, 1e+21], "seebeck_coefficient_microvolt_per_K": {"300 K": [14, 14, 14, 12], "600 K": [28, 28, 27, 23], "900 K": [40, 40, 39, 33]}, "seebeck_coefficient_with_scattering_by_density_of_states_microvolt_per_K": {"300 K": [0, 0, 0, -2], "600 K": [-2, -2, -3, -5], "900 K": [-8, -8, -8, -11]}, "seebeck_coefficient_by_axis_microvolt_per_K": {"a": {"300 K": [13, 13, 13, 10], "600 K": [26, 26, 25, 20], "900 K": [36, 36, 36, 28]}, "c": {"300 K": [64, 64, 67, 70], "600 K": [122, 122, 122, 115], "900 K": [163, 163, 162, 150]}}, "conductivity_over_relaxation_time_1e18_per_ohm_m_s": {"300 K": [100, 100, 100, 110], "600 K": [99, 99, 100, 110], "900 K": [96, 96, 98, 110]}, "conductivity_over_relaxation_time_by_axis_1e18_per_ohm_m_s": {"a": {"300 K": [150, 150, 150, 170], "600 K": [150, 150, 150, 160], "900 K": [140, 140, 140, 160]}, "c": {"300 K": [4.7, 4.7, 5.0, 9.2], "600 K": [6.0, 6.0, 6.4, 10], "900 K": [7.4, 7.5, 7.8, 12]}}, "undoped_seebeck_coefficient_microvolt_per_K": {"300 K": 14, "600 K": 28, "900 K": 40}, "undoped_seebeck_coefficient_with_scattering_by_density_of_states_microvolt_per_K": {"300 K": 0, "600 K": -2, "900 K": -8}, "undoped_seebeck_coefficient_by_axis_microvolt_per_K": {"a": {"300 K": 13, "600 K": 26, "900 K": 36}, "c": {"300 K": 64, "600 K": 122, "900 K": 163}}, "undoped_conductivity_over_relaxation_time_1e18_per_ohm_m_s": {"300 K": 100, "600 K": 99, "900 K": 96}, "undoped_conductivity_over_relaxation_time_by_axis_1e18_per_ohm_m_s": {"a": {"300 K": 150, "600 K": 150, "900 K": 140}, "c": {"300 K": 4.7, "600 K": 6.0, "900 K": 7.4}}, "undoped_carriers_of_each_sign_per_cm3": {"300 K": 2.9e+21, "600 K": 2.9e+21, "900 K": 2.9e+21}, "fermi_level_below_the_valence_band_top_eV": {"300 K": [0.87, 0.87, 0.88, 0.94], "600 K": [0.86, 0.86, 0.87, 0.93], "900 K": [0.85, 0.85, 0.86, 0.92]}, "conductivity_mass_in_electron_masses": {"300 K": [1.2, 1.2, 1.2, 1.3], "600 K": [1.2, 1.2, 1.2, 1.3], "900 K": [1.2, 1.2, 1.3, 1.3]}, "seebeck_mass_in_electron_masses": {"300 K": [1.2, 1.2, 1.2, 1.2], "600 K": [1.2, 1.2, 1.2, 1.2], "900 K": [1.2, 1.2, 1.2, 1.1]}, "highest_power_factor_over_relaxation_time_1e10_W_per_m_K2_s": {"300 K": 2.0, "600 K": 7.7, "900 K": 15}, "doping_at_that_power_factor_per_cm3": {"300 K": 1e+17, "600 K": 1e+17, "900 K": 1e+17}, "seebeck_coefficient_at_that_power_factor_microvolt_per_K": {"300 K": 14, "600 K": 28, "900 K": 40}, "overlap_of_these_bands_eV": 1.5}, "ground_state": {"method": "r²SCAN", "program": "dft", "energy_above_hull_meV_per_atom": 0, "magnetic_order": "none"}, "notes_on_the_results": {"notes": ["The undoped crystal's own electrons and holes change the coefficient by 10 μV/K or more up to 10²¹ per cm³ at 300 K, up to 10²¹ at 600 K and up to 10²¹ at 900 K, and the second set's often at heavier doping and lower temperature too. Those values hang on the overlap, and on giving electrons and holes the same relaxation time. r²SCAN can close a real gap. HSE06 gives these bands no gap.", "The bands have an overlap of 1.50 eV, against an overlap of 1.50 eV without spin–orbit coupling. A narrow gap or an overlap can change much with the method, and these results with it.", "The sums count the calculated bands' states within 1.2 eV of the band edges, with BoltzTraP2's limit on the Fermi function's argument (fd._FD_XMAX) set to 60. For the second set, our script finds the mean squared velocity at each energy in bins of 0.005 meV, on up to eight randomly shifted k-meshes.", "BoltzTraP2 interpolated the bands from 919 k-points that symmetry leaves distinct, and misses further points in and around the overlap by about 1 meV. The crystal's lattice planes lie up to 14.5 Å apart, so each k-point near a band edge was put on a line of 12 across the zone, at right angles to those planes. As a check, the sums were repeated with lines of half as many, and with a Fourier series that is smoother from one line to the next, and on a coarser mesh of the interpolated bands, each time with other random shifts. That changes the given tables of Seebeck coefficients and conductivities by 4% or less, with a coefficient's size taken as at least 86 μV/K and at most 500.", "If the real crystal has a gap, even HSE06 may leave it too narrow or closed, since the structure was relaxed without one, which can move the bonds that set it.", "The undoped values hang on the overlap, and the coefficient above all on the assumption that electrons and holes have the same relaxation time. At 600 and 900 K the two sets disagree even in its sign, so the bands alone don't settle it.", "The values without an axis are for grains of all orientations side by side. It can conduct under 5% as well along c as it does at best, so the coefficient there is of little use, and a few carriers of the other sign can set it.", "The highest power factor is sought among the dopings of 10¹⁷ to 10²¹ per cm³ that give the coefficient the carriers' own sign, and leave the Fermi level within 0.5 eV of the overlap. At 300, 600 and 900 K it is still rising at one of those limits. At 300, 600 and 900 K its coefficient is under 100 μV/K in size, so the carriers' own conduction of heat would leave a poor thermoelectric."]}, "run_times": {"this_property": ["r²SCAN+SOC single point with band energies, 5 runs (20 atoms, 147 k-points): from 20 s (bands at 16 k-points) to 94 s (bands at 121 k-points) on 16 vCPUs, summing to 5.3 min.", "r²SCAN+SOC single point with band energies, 3 runs (20 atoms, 147 k-points): from 5.3 min to 8.1 min (both of those: bands at 177 k-points) on 16 vCPUs (Intel Xeon), summing to 19 min.", "BoltzTraP2, band interpolation and Boltzmann transport, 4 runs (20 atoms, 16 bands): from 19 s to 56 s (both of those: 919 irreducible k-points) on 4 vCPUs (AMD EPYC), summing to 2.6 min.", "Together these used 6.6 vCPU-hours."]}}